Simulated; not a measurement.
{"series": "CCHCH2CHCCHCH2CO*, on the clean faces of conductors", "what_changes": "the face", "about": "These values are gathered from the members' own records, and the series may have further members that aren't given here. A pair of members is compared in the methods that have both. The methods disagree on it if two put it in opposite orders, each by more than any stated margin, and it's otherwise too close to tell if one is within that margin. Signs are counted likewise. A percentage is null where the mean size is within the margin. Agreement between methods doesn't show that they're right.", "quantities": [{"quantity": "the energy of 8 CH4(g) + H2O(g) → CCHCH2CHCCHCH2CO* + 13.5 H2(g), in eV", "methods_and_checks": ["Plane-wave PAW DFT. rev-vdW-DF2 made the structures and vibrations, from starts that learned potentials proposed, and r²SCAN+rVV10, optB88-vdW and RPBE are single points on those structures. optB88-vdW is close kin to rev-vdW-DF2, so their agreement shows little, and RPBE has no dispersion, so it binds large fragments too weakly. A star marks what is adsorbed. Each fragment is alone in its cell on a clean face, where a film that grows is crowded and rough. Energies are electronic, with no zero-point energy unless they say so. Against 9 binding energies of H, O and small molecules on Ru, Rh and Ir, derived from measurements, the mean absolute error was 0.33 eV (29% of the mean size) in rev-vdW-DF2, 0.49 (43%) in r²SCAN+rVV10, 0.33 (29%) in optB88-vdW and 0.29 (25%) in RPBE. In rev-vdW-DF2, all of them were too strong. RPBE's error is mostly that of NH₃ and two alkanes, which it binds too weakly or not at all. In rev-vdW-DF2, 7 differences between them of over 0.2 eV (0.61 on average) were 25% off, and 100% had the right sign. So rev-vdW-DF2 missed our pass mark (0.2 eV and 25%, with differences under 50% off and 85% right in sign). Trends between faces are barely tested. No measured case had a halogen, a precursor or a large ligand, or was on Mo or a compound."], "members": [{"member": "Ir(111)", "rev-vdW-DF2": 6.67, "r²SCAN+rVV10": 7.27, "optB88-vdW": 6.84, "RPBE": 9.97}, {"member": "Pt(111)", "rev-vdW-DF2": 7.43, "r²SCAN+rVV10": 7.96, "optB88-vdW": 7.57, "RPBE": 10.67}], "agreement": {"margin": 0.05, "all methods but RPBE": {"on_each_member's_sign": {"agree": 2, "disagree": 0}, "on_each_pair's_order": {"agree": 1, "disagree": 0}}, "all methods": {"on_each_member's_sign": {"agree": 2, "disagree": 0}, "on_each_pair's_order": {"agree": 1, "disagree": 0}}, "r²SCAN+rVV10 against rev-vdW-DF2": {"on_each_member's_sign": {"agree": 2, "disagree": 0}, "on_each_pair's_order": {"agree": 1, "disagree": 0}, "mean_difference": 0.565, "mean_absolute_difference_as_percent_of_the_mean_size": 8.0, "mean_absolute_difference_in_changes_between_members_as_percent_of_their_mean_size": 9.2}, "optB88-vdW against rev-vdW-DF2": {"on_each_member's_sign": {"agree": 2, "disagree": 0}, "on_each_pair's_order": {"agree": 1, "disagree": 0}, "mean_difference": 0.155, "mean_absolute_difference_as_percent_of_the_mean_size": 2.2, "mean_absolute_difference_in_changes_between_members_as_percent_of_their_mean_size": 3.9}, "RPBE against rev-vdW-DF2": {"on_each_member's_sign": {"agree": 2, "disagree": 0}, "on_each_pair's_order": {"agree": 1, "disagree": 0}, "mean_difference": 3.27, "mean_absolute_difference_as_percent_of_the_mean_size": 46.4, "mean_absolute_difference_in_changes_between_members_as_percent_of_their_mean_size": 7.9}}}]}